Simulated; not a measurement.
{"formula": "Tl2CuGeBr5", "space_group": "Cmc2_1", "property": "relaxed structure and formation energy", "method": {"name": "r²SCAN+rVV10", "program": "our DFT code"}, "notes": ["The values with spin–orbit coupling rest on a further run, with no atom moved. All the others leave it out. In our tests on six compounds, our DFT code and VASP differed by 0.01 eV per atom on average in the coupling's effect on the formation energy.", "The hull is built from a list of measured and predicted phases of these elements, in the same method. Most of those were relaxed by a learned potential and then loosely by DFT, which in a few left the potential's cell as it was.", "In our tests the cohesive energies of 22 transition metals missed by 0.4 eV per atom on average, and a compound carries its elements' errors in proportion.", "Without spin–orbit coupling, which lowers free atoms of Tl, Pb, Bi and Po, the cohesive energy is too high.", "A label such as Tl1 counts that element's sites, in the structure's order.", "Our list of phases has no other structure of this formula, so none was compared.", "r²SCAN binds monovalent Cu in halides too weakly against divalent Cu and the metal, by 0.3 to 0.5 eV for each Cu atom in our tests against measurement. So it makes the real CuCl, CuBr and CuI unstable, and halides with less Cu too stable.", "r²SCAN+rVV10 puts Cu's and Ag's filled d levels too high, so such a compound's gap is typically 1 to 2 eV too narrow, and can close."], "caution": "Some of these results are doubtful; see the notes after them.", "structure": {"cell": {"a": 4.146, "b": 18.444, "c": 13.601}, "sites": [["Tl", "4a", 0, 0.1158, 0], ["Tl", "4a", 0, 0.1218, 0.3596], ["Cu", "4a", 0, 0.4527, 0.2743], ["Ge", "4a", 0, 0.1916, 0.6687], ["Br", "4a", 0, 0.0195, 0.6871], ["Br", "4a", 0, 0.3018, 0.0309], ["Br", "4a", 0, 0.316, 0.3152], ["Br", "4a", 0, 0.331, 0.6799], ["Br", "4a", 0, 0.4949, 0.9389]], "relaxed_in": "r²SCAN+rVV10", "before_relaxation": {"source": "a calculated one from the Alexandria database", "space_group": "Cmc2_1", "cell": {"a": 4.201, "b": 19.282, "c": 14.116}, "sites": [["Tl", "4a", 0, 0.0969, 0], ["Tl", "4a", 0, 0.1311, 0.3648], ["Cu", "4a", 0, 0.4406, 0.2327], ["Ge", "4a", 0, 0.2058, 0.6575], ["Br", "4a", 0, 0.0458, 0.6429], ["Br", "4a", 0, 0.2851, 0.0215], ["Br", "4a", 0, 0.3125, 0.2952], ["Br", "4a", 0, 0.3426, 0.6782], ["Br", "4a", 0, 0.4982, 0.8853]]}}, "values": {"formation_energy_eV_per_atom": -0.69, "energy_above_hull_meV_per_atom": 23, "cohesive_energy_eV_per_atom": 2.95, "band_gap_eV": 1.12, "gap_is_direct": true, "least_direct_gap_eV": 1.12, "density_g_per_cm3": 6.03, "volume_Å3_per_atom": 28.89, "magnetic_order": "none", "formation_energy_with_spin_orbit_eV_per_atom": -0.65, "band_gap_with_spin_orbit_eV": 1.06, "least_direct_gap_with_spin_orbit_eV": 1.06, "dimensions_of_bonding": 3, "is_polar": true, "nearest_neighbours_Å": {"Cu–Br": 2.44, "Ge–Br": 2.58, "Tl–Br": 3.16}, "neighbours": {"Tl1 and Tl2": "8 Br at 3.16 to 3.63 Å", "Cu": "4 Br (3 at 2.44 and 1 at 2.58 Å) [CuBr₄ tetrahedron, angles 101 to 116°]", "Ge": "6 Br at 2.58 to 3.18 Å", "Br1": "2 Cu at 2.44 Å (116° apart), 1 Ge at 3.18 Å and 2 Tl at 3.51 and 3.56 Å", "Br2": "2 Ge at 2.80 Å (96° apart) and 3 Tl (2 at 3.42 and 1 at 3.46 Å)", "Br3": "1 Cu at 2.58 Å, 2 Ge at 2.88 Å and 3 Tl (2 at 3.49 and 1 at 3.63 Å)", "Br4": "1 Ge at 2.58 Å and 4 Tl (2 at 3.32 and 2 at 3.35 Å)", "Br5": "1 Cu at 2.44 Å and 4 Tl (2 at 3.16 and 2 at 3.18 Å)"}, "shortest_distances_of_other_pairs_Å": {"Cu–Ge": 3.67, "Tl–Cu": 3.91}, "lowest_mixture_of_other_formulas": [{"formula": "TlGeBr3", "space_group": "P2_12_12_1", "share_of_atoms": 0.444, "formation_energy_eV_per_atom": -0.75, "structure_is_by_analogy": true}, {"formula": "Tl2CuBr3", "space_group": "Pnnm", "share_of_atoms": 0.4, "formation_energy_eV_per_atom": -0.763, "structure_is_by_analogy": true}, {"formula": "GeBr4", "space_group": "Pa-3", "share_of_atoms": 0.111, "formation_energy_eV_per_atom": -0.67, "structure_is_from": "the Materials Project"}, {"formula": "Cu", "share_of_atoms": 0.044}], "energy_above_that_mixture_meV_per_atom": 23}, "notes_on_the_results": {"notes": ["DFT reaches this structure both by itself and after a learned potential has taken the relaxation's first steps. No distortion of lower symmetry was looked for, except any that an order of spins or orbitals brings, so the crystal may be unstable against one.", "The crystal's relaxation moved far from the starting structure.", "Through its 8 Br, Tl1 shares faces with 3 Tl, edges with 3 Tl, 2 Cu and 3 Ge, and corners with 4 Tl, 2 Cu and 3 Ge. Through its 8 Br, Tl2 shares faces with 3 Tl, edges with 3 Tl, 2 Cu and 3 Ge, and corners with 4 Tl, 1 Cu and 3 Ge. Through its 4 Br, Cu shares edges with 4 Tl and 2 Ge, and corners with 3 Tl and 2 Cu (Cu–Br–Cu 116°). Through its 6 Br, Ge shares edges with 6 Tl, 2 Cu and 2 Ge, and corners with 6 Tl.", "The formation energy is relative to hcp Tl, fcc Cu, diamond Ge and solid Br₂.", "No lower state came from starting with parallel or opposed spins.", "The band gap is direct, at Γ."], "on_the_method": {"known_error": "On compounds with a large volume per atom in our tests, it missed measured formation enthalpies by 0.06 eV per atom and volumes by 1.7% on average. Its competing phases and elements may have used any of our builds. Put on one zero, their energies agreed within 0.13 meV per atom in nine of ten, but about one magnetic run in fifty ended in another state."}}, "run_times": {"relaxation_and_ground_state": ["The learned potential PET-MAD, first guess at the structure, which DFT may not use (18 atoms): 12 s on 4 vCPUs (Intel Xeon).", "Our DFT code, r²SCAN+rVV10 single point, 5 runs (18 atoms): from 14 s (20 k-points, light settings) to 35 s (20 k-points, spin-polarised) on 4 vCPUs (Intel Xeon), summing to 2.1 min.", "Our DFT code, r²SCAN+rVV10 single point (36 atoms, 12 k-points, spin-polarised, light settings): 17 s on 16 vCPUs (Intel Xeon).", "Our DFT code, r²SCAN+rVV10 relaxation, 2 runs (18 atoms): 13 s (80 k-points, 2 steps) and 18 s (20 k-points, 11 steps) on 16 vCPUs (Intel Xeon).", "Our DFT code, r²SCAN+rVV10 relaxation (18 atoms, 10 k-points, 11 steps): 58 s on 4 vCPUs (Intel Xeon).", "Our DFT code, r²SCAN+rVV10 single point with band energies (18 atoms, 20 k-points, bands at 54 k-points): 14 s on 16 vCPUs (Intel Xeon).", "Our DFT code, r²SCAN+rVV10 single point with band energies (18 atoms, 20 k-points, bands at 5 k-points): 16 s on 4 vCPUs (Intel Xeon).", "Our DFT code, r²SCAN+rVV10+SOC single point with band energies (18 atoms, 20 k-points, bands at 11 k-points): 23 s on 16 vCPUs (Intel Xeon).", "Together these used 37 vCPU-minutes."]}}